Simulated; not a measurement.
{"formula": "SrIrZnGa", "space_group": "R3m", "property": "Bader charges", "method": {"name": "r²SCAN, with Bader's analysis of the density", "program": "our DFT code", "known_error": "In our tests on over 100 crystals, our DFT code's and VASP's mean charges of an element differed by 0.01 e in the median, and by about 0.3 e at most, in perchlorates, where our DFT code's match a calculation with all the electrons."}, "notes": ["A Bader charge is not an oxidation state: in a salt it's usually smaller, and in an alloy it also counts how the atoms share the space.", "Our own script averages the atoms' charges, and gives any maximum of the density on a bond between two like atoms of a non-metal or metalloid to those atoms.", "Electrons between the atoms, as in an electride, count as an atom's unless the density has a maximum there.", "The values leave out spin–orbit coupling."], "values": {"mean_charges_e": {"Sr": 1.38, "Ir": -1.59, "Zn": 0.0, "Ga": 0.21}, "mean_basin_volumes_Å3": {"Sr": 21.2, "Ir": 29.9, "Zn": 19.8, "Ga": 18.4}}, "structure": {"cell": {"a": 4.342, "c": 16.407}, "sites": [["Sr", "3a", 0, 0, 0], ["Ir", "3a", 0, 0, 0.1901], ["Zn", "3a", 0, 0, 0.811], ["Ga", "3a", 0, 0, 0.5287]], "relaxed_in": "r²SCAN", "starting_structure": "a calculated one from the Alexandria database"}, "ground_state": {"method": "r²SCAN", "program": "our DFT code", "energy_above_hull_meV_per_atom": 41, "magnetic_order": "none"}, "run_times": {"this_property": ["Our DFT code, r²SCAN single point with Bader charges (4 atoms, 2,560 k-points): 32 s on 4 vCPUs (AMD EPYC)."]}}